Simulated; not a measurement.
{"formula": "SrFe4Al8", "space_group": "I4/mmm", "property": "optical response and colour of a metal", "method": {"name": "r²SCAN", "program": "dft", "known_error": "In our tests on 21 metals, its reflectance near 633 nm missed the measured one by 4 percentage points in the median, but by 19 to 28 in copper, TiN and AuAl₂, and in an earlier test by 38 in VN."}, "notes": ["The spectrum is that of independent particles, without local fields or spin–orbit coupling. The free electrons' damping isn't calculated, but taken as 0.1 eV. The transitions between bands are smeared by 0.1 eV, and their lifetimes, which would smooth peaks and dips, are left out.", "A reflectance is a flat surface's at normal incidence, and the colour is that of its mirror reflection in daylight. They and ε are means over polarisations. The film is free-standing and has that mean ε, and the sunlight is AM1.5G. The sphere is far smaller than the wavelength, and a value for a range is a mean over photon energy. The dip is the lowest clear local minimum from 390 to 750 nm, and its place is only rough.", "These are the figures of the magnetic order that is given, and can change much with that order. The plasma energy and colour can be far off if the moments are false.", "The lowest plasmon is taken as the first energy at which ε₁ rises through zero with an ε₂ under 2, or under 5 if that zero is sharp. The strongest peak of energy loss can lie far higher. Over 8 eV ε₁ often grazes zero, so the plasmon can be many eV wide, and another zero could have counted. Its energy hasn't been tested against measurement.", "The remaining notes are on the crystal's structure and ground state.", "r²SCAN puts the magnetic metals Cr, Fe and Co too low in energy beside many of their compounds, so one that has been made can seem unstable, most of all where that element is among its competing phases.", "r²SCAN can give a metal moments that are too large, or that the real one lacks, and can choose the wrong order."], "values": {"unscreened_plasma_energy_of_free_electrons_eV": 3.94, "least_unscreened_plasma_energy_over_polarisations_eV": 3.41, "polarisation_of_plasmon_and_onset": "across c", "lowest_plasmon_eV": 16.09, "interband_onset_eV": null, "reflectance_percent": {"450 nm": 52, "550 nm": 48, "633 nm": 49, "650 nm": 50}, "permittivity_at_633_nm": {"ε1": 2.4, "ε2": 17}, "dip_in_reflectance": {"wavelength_nm": 520, "reflectance_percent": 46}, "interband_ε2": {"0.5 eV": 55, "0.75 eV": 38, "1 eV": 33, "1.25 eV": 28, "1.5 eV": 20, "2 eV": 17, "3 eV": 17, "5 eV": 11}, "colour_CIELAB": {"L*": 75, "a*": 3, "b*": -3, "C*": 4}, "sunlight_absorbed_by_an_opaque_piece_percent": 44, "daylight_through_a_10_nm_film_percent": 27, "width_of_hyperbolic_range_eV": 0.0, "absorption_of_a_small_sphere_in_water_um2_per_um3": {"400 to 700 nm": 14, "700 to 1350 nm": 5.9}, "mean_interband_ε2_from_800_to_2500_nm": 33}, "structure": {"cell": {"a": 8.887, "c": 5.052}, "sites": [["Sr", "2a", 0, 0, 0], ["Fe", "8f", 0.25, 0.25, 0.25], ["Al", "8i", 0.343, 0, 0], ["Al", "8j", 0.2694, 0.5, 0]], "relaxed_in": "r²SCAN", "starting_structure": "a calculated one from the Alexandria database"}, "ground_state": {"method": "r²SCAN", "program": "dft", "energy_above_hull_meV_per_atom": 13, "magnetic_order": "ferromagnetic"}, "notes_on_the_results": {"notes": ["The free electrons' plasma energy is 3.94 eV (4.2 across c and 3.4 along c). The plasmon is given for light polarised across c, where the crystal conducts best. That polarisation's ε₁ first rises through zero at 1.97 eV, but with an ε₂ of 16 that is too damped to count as a plasmon. The lowest zero that is sharp, or has little loss, is the plasmon at 16.09 eV.", "For light polarised across c, the ε₂ of the transitions between bands is already over 1 at 0.3 eV, the lowest energy that is looked at, so no onset is given. A clear window, in which it stays under 1 just above the plasmon, is looked for only where the plasmon lies under 5 eV.", "At 633 nm, depending on the polarisation, it reflects 50% across c and 48% along c, a contrast of 3 points by the unrounded values.", "The absorption of a small sphere of it in water has no strong, clear peak between 0.5 and 5 eV, but rises to 47 μm² per μm³ by 5 eV. The sphere's plasmon needs ε₁ near −3.5 and a small ε₂.", "From 1.23 eV to 1.96 eV, ε₁ is negative for one polarisation and positive for another, and that is the widest of several such stretches. But to count as hyperbolic it has to be larger in size than ε₂ in both, and no such range is 0.05 eV wide. Within that stretch it comes nearest at 1.61 eV, where ε is −6.6 + 18i across c and 6.4 + 18i along c."]}, "run_times": {"this_property": ["r²SCAN single point with independent-particle optics (13 atoms, 640 k-points, 320-point k-mesh for the optics, 140 bands, k·p interpolation between the k-points, spin-polarised): 59 s on 16 vCPUs (AMD EPYC)."]}}